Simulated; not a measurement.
{"material": "amorphous SiO₂/largely crystalline HfO₂ with an oxide layer of 50% In and 50% Nb", "family": "dipole layers between amorphous silica and largely crystalline hafnia", "design": {"dopant": "Nb", "codopant": "In", "share": 50}, "added_cations_1e14_per_cm2": {"In": 3.63, "Nb": 3.63}, "method": "Learned potentials made this structure. NEP89 quenched the two films, and PET-MAD relaxed them, and then, with every mass set to 25 u, melted the middle of the stack at 5000 K, held it at 3200 K for 4.5 ps, cooled it to 1400 K in 9 ps and then to 100 K, and relaxed it. r²SCAN at 500 eV (PAW, Γ point, dipole correction) then relaxed it for up to 12 steps, towards 0.12 eV/Å. Atoms tagged 0 stayed where the potentials put them, and those tagged 2 moved as one body. The undoped stacks' and crystalline oxides' values were calculated beforehand in the DFT code, with the same PAW files. A threshold shift is the vacuum step of a blank, which is the same stack with a layer of HfO₂, less this stack's.", "check_against_measurements": "This method missed its check: for six elements, differences between mean shifts were 0.32 V off, where 0.25 was allowed and predicting no change gives 0.44. That supports a large change's direction, and not its size. The other quantities are unchecked. No measured shift was compared for In. No measured shift was compared for Nb.", "limits": "There is no silicon channel, gate metal or fixed charge, and the layer was put at the interface by hand. The potentials have no explicit long-range electrostatics. PET-MAD's energies favour large dipoles more than r²SCAN's do, so it probably exaggerates differences between layers. The slab's free faces can set its gap. The melt's height is fixed by an assumed volume for each oxide, which the added thickness mostly repeats.", "note": "This is one small glass. Its step scatters from glass to glass by 0.6 to 1.2 V, depending on the layer, so only the mean of many is a prediction. A state's shares are as the DFT code divides it among the atoms, and another division would give other shares.", "zero_of_the_shifts": "The blank only adds HfO₂ to HfO₂, which should shift nothing, yet its vacuum step lies 0.26 ± 0.05 V from that of the stack with no layer, for an unknown cause. So the zero of these shifts is unsure by about that much, and those from the blank were mostly more negative than the measured ones. This layer's mean shift is negative from the blank and positive from the stack with no layer, so the calculation doesn't show which way it moves a threshold.", "threshold_shift_of_all_cells_V": {"mean": -0.036, "standard_error": 0.068, "cells": 126, "mean_from_the_stack_with_no_layer": 0.229}, "r2SCAN": {"vacuum_step_hafnia_less_silica_eV": -1.872, "slab_gap_eV": 3.623, "highest_filled_state_shares": {"O": 0.96, "Si": 0.03, "Hf": 0.0, "In": 0.01, "Nb": 0.01}, "lowest_empty_state_shares": {"O": 0.42, "Si": 0.01, "Hf": 0.05, "In": 0.17, "Nb": 0.35}, "threshold_shift_V": -0.072, "largest_force_left_eV_per_angstrom": 0.063, "dopants": {"In": {"effective_coordination_number": 4.63, "oxygen_bond_angstrom": 2.124, "share_of_its_oxygens_on_Si": 0.4, "share_of_its_oxygens_on_Hf": 0.33}, "Nb": {"effective_coordination_number": 4.67, "oxygen_bond_angstrom": 1.917, "share_of_its_oxygens_on_Si": 0.17, "share_of_its_oxygens_on_Hf": 0.5}}, "Si_O_Si_bridges": 44, "oxygens_on_one_Si": 8, "O_O_bonds": 0}, "structure_from_the_learned_potentials": {"cell_angstrom": [10.5, 10.5, 30.0], "elements": "O O O O O Si Si O Si Si Si Si O O O O O O Si O O O Si O Si Si O Si Si O O O O O O Si O O O O Si O O O O Si Si Si O O O Si Si Si O O O O O O O Si O O O Si O O Si Si O O Hf Hf O Hf Hf O Hf O O O O O Hf O O O O Hf O O Hf Hf Hf Hf Hf O Hf O O Hf Hf O O O O O O O O Hf O O Hf O Hf O O O O O Hf O O Hf O O O O O Hf O O O O Hf O Hf O O O Hf O O O O O O O In In O O In Nb Nb O O O O O In O Nb Nb O O", "tags": "111000101010110100111100010011000101110011101011010100111101110001110000212121122211121111122121111122212111222222222221211111122122211121121222111111111111111111111111", "positions_angstrom": [[7.308, 0.877, 9.942], [1.877, 7.504, 10.453], [7.879, 8.925, 14.877], [3.056, 2.138, 5.564], [9.836, 2.84, 7.857], [6.588, 8.017, 8.814], [8.117, 7.387, 14.268], [6.633, 6.939, 7.61], [2.279, 9.108, 10.15], [5.746, 5.693, 7.122], [7.219, 4.061, 12.76], [9.728, 3.36, 6.302], [8.956, 9.644, 10.774], [8.805, 4.274, 12.957], [7.892, 8.933, 8.659], [2.846, 1.907, 11.45], [4.562, 0.267, 6.731], [6.863, 2.815, 7.797], [6.352, 6.805, 11.787], [0.706, 3.352, 12.037], [7.088, 2.558, 12.143], [6.548, 7.35, 10.273], [1.737, 2.535, 6.398], [1.404, 1.349, 7.474], [3.181, 6.99, 6.977], [2.014, 6.086, 9.606], [0.522, 5.616, 8.806], [4.098, 9.515, 7.598], [10.289, 9.829, 11.638], [5.644, 7.311, 17.285], [2.936, 9.624, 8.75], [5.341, 8.984, 8.487], [10.031, 4.957, 6.428], [0.943, 9.975, 10.469], [1.696, 6.51, 6.576], [1.71, 3.001, 10.833], [3.268, 9.609, 11.372], [0.393, 4.154, 14.504], [3.284, 7.019, 8.612], [5.412, 4.876, 8.483], [3.698, 0.604, 12.026], [0.796, 2.136, 9.795], [6.587, 5.181, 11.77], [1.871, 3.975, 7.166], [6.437, 4.198, 14.194], [6.883, 3.196, 6.202], [0.466, 7.202, 13.322], [10.414, 4.399, 12.964], [3.531, 8.483, 6.475], [1.799, 1.628, 14.547], [0.426, 2.668, 5.442], [6.027, 5.294, 15.326], [5.512, 3.273, 8.597], [0.095, 1.511, 8.429], [2.317, 4.554, 10.286], [7.567, 7.365, 12.758], [0.549, 9.407, 15.071], [9.7, 7.065, 14.393], [6.562, 4.777, 6.073], [5.258, 0.763, 11.631], [10.011, 0.5, 12.696], [8.38, 10.256, 9.42], [9.449, 0.382, 8.332], [4.343, 6.039, 6.397], [8.344, 2.953, 5.594], [6.36, 1.721, 10.96], [5.536, 2.816, 10.111], [4.938, 7.248, 12.348], [0.892, 5.282, 7.268], [4.426, 1.811, 6.355], [4.299, 2.592, 7.778], [5.72, 2.302, 5.507], [7.457, 1.84, 24.128], [0.438, 2.822, 20.398], [2.204, 0.697, 24.547], [0.484, 8.078, 20.462], [3.956, 1.847, 24.128], [1.947, 7.284, 13.893], [9.176, 0.266, 19.126], [2.201, 5.95, 24.555], [0.453, 3.1, 22.549], [9.204, 8.39, 24.497], [5.725, 9.478, 20.86], [7.332, 9.416, 18.909], [4.048, 2.973, 20.461], [5.708, 0.697, 24.551], [0.371, 4.225, 18.93], [2.233, 6.983, 20.624], [2.289, 1.791, 20.591], [7.427, 2.855, 20.409], [0.675, 9.397, 18.922], [0.451, 5.626, 22.741], [3.951, 7.1, 24.125], [2.231, 0.333, 19.203], [9.204, 9.758, 23.019], [5.945, 5.664, 18.765], [7.451, 8.077, 20.436], [5.744, 4.236, 20.9], [9.239, 5.504, 19.374], [7.729, 6.791, 18.725], [9.201, 5.948, 24.558], [0.453, 1.843, 24.128], [5.705, 9.762, 23.022], [5.65, 1.708, 20.548], [5.703, 5.953, 24.555], [9.333, 9.614, 17.201], [5.718, 10.411, 16.969], [0.407, 1.373, 18.889], [7.456, 0.375, 22.73], [5.703, 3.139, 24.502], [9.205, 3.135, 24.511], [2.203, 9.764, 23.019], [2.2, 8.392, 24.491], [0.453, 8.352, 22.538], [7.454, 7.098, 24.127], [0.453, 0.379, 22.733], [9.203, 4.508, 23.036], [7.463, 3.098, 22.549], [5.7, 8.393, 24.497], [3.738, 6.857, 18.662], [3.954, 8.352, 22.539], [9.188, 1.743, 20.657], [2.111, 5.557, 19.121], [2.23, 4.309, 20.79], [4.142, 4.323, 18.934], [5.717, 0.286, 19.044], [9.204, 6.957, 20.801], [7.458, 8.347, 22.541], [3.953, 5.625, 22.742], [2.201, 9.529, 20.892], [3.957, 0.378, 22.735], [5.704, 4.513, 23.033], [2.206, 3.138, 24.503], [7.501, 1.425, 18.836], [9.208, 4.232, 20.935], [7.516, 4.307, 18.96], [0.452, 7.1, 24.125], [5.707, 6.959, 20.364], [3.97, 8.163, 20.387], [9.202, 0.692, 24.549], [9.21, 9.502, 20.762], [7.456, 5.624, 22.741], [2.201, 4.511, 23.032], [3.956, 3.1, 22.546], [2.932, 5.228, 16.946], [0.386, 6.693, 18.903], [4.624, 6.098, 15.068], [3.968, 8.628, 15.484], [0.327, 5.855, 12.418], [7.276, 6.403, 15.276], [7.15, 8.816, 16.888], [3.988, 0.256, 15.726], [1.904, 7.665, 16.872], [1.966, 2.891, 17.049], [9.371, 10.467, 14.551], [0.826, 9.164, 16.838], [3.773, 3.368, 17.148], [3.719, 0.037, 13.574], [9.664, 1.648, 15.676], [4.385, 2.318, 15.798], [3.942, 9.645, 19.011], [0.087, 8.468, 12.419], [3.606, 8.322, 13.384], [3.978, 1.803, 18.541], [3.817, 7.036, 16.592], [0.771, 2.594, 15.531], [5.709, 4.618, 16.807], [2.168, 0.016, 17.042]]}, "structure_after_r2SCAN": {"cell_angstrom": [10.5, 10.5, 30.0], "elements": "O O O O O Si Si O Si Si Si Si O O O O O O Si O O O Si O Si Si O Si Si O O O O O O Si O O O O Si O O O O Si Si Si O O O Si Si Si O O O O O O O Si O O O Si O O Si Si O O Hf Hf O Hf Hf O Hf O O O O O Hf O O O O Hf O O Hf Hf Hf Hf Hf O Hf O O Hf Hf O O O O O O O O Hf O O Hf O Hf O O O O O Hf O O Hf O O O O O Hf O O O O Hf O Hf O O O Hf O O O O O O O In In O O In Nb Nb O O O O O In O Nb Nb O O", "tags": "111000101010110100111100010011000101110011101011010100111101110001110000212121122211121111122121111122212111222222222221211111122122211121121222111111111111111111111111", "positions_angstrom": [[7.293, 0.906, 9.849], [1.874, 7.522, 10.434], [8.142, 8.95, 14.76], [3.056, 2.138, 5.564], [9.836, 2.84, 7.857], [6.588, 8.017, 8.814], [8.378, 7.407, 14.176], [6.633, 6.939, 7.61], [2.254, 9.125, 10.134], [5.746, 5.693, 7.122], [7.329, 4.044, 12.679], [9.728, 3.36, 6.302], [8.93, 9.751, 10.804], [8.917, 4.255, 12.798], [7.892, 8.933, 8.659], [2.911, 1.946, 11.347], [4.562, 0.267, 6.731], [6.863, 2.815, 7.797], [6.503, 6.82, 11.777], [0.819, 3.372, 12.024], [7.129, 2.54, 12.087], [6.63, 7.327, 10.25], [1.737, 2.535, 6.398], [1.404, 1.349, 7.474], [3.181, 6.99, 6.977], [2.022, 6.102, 9.586], [0.522, 5.616, 8.806], [4.098, 9.515, 7.598], [10.3, 9.883, 11.62], [6.031, 7.455, 17.129], [2.936, 9.624, 8.75], [5.341, 8.984, 8.487], [10.031, 4.957, 6.428], [0.918, 10.0, 10.408], [1.696, 6.51, 6.576], [1.758, 3.031, 10.775], [3.233, 9.649, 11.367], [0.457, 4.318, 14.441], [3.284, 7.019, 8.612], [5.412, 4.876, 8.483], [3.732, 0.661, 11.951], [0.797, 2.164, 9.783], [6.643, 5.184, 11.755], [1.871, 3.975, 7.166], [6.654, 4.17, 14.163], [6.883, 3.196, 6.202], [0.626, 7.235, 13.186], [10.51, 4.455, 12.878], [3.531, 8.483, 6.475], [1.956, 1.886, 14.384], [0.426, 2.668, 5.442], [6.337, 5.339, 15.236], [5.512, 3.273, 8.597], [0.095, 1.511, 8.429], [2.361, 4.574, 10.237], [7.796, 7.315, 12.681], [0.969, 9.553, 14.889], [9.958, 7.099, 14.353], [6.562, 4.777, 6.073], [5.287, 0.726, 11.52], [10.12, 0.538, 12.71], [8.372, 10.268, 9.401], [9.449, 0.382, 8.332], [4.343, 6.039, 6.397], [8.344, 2.953, 5.594], [6.381, 1.725, 10.904], [5.535, 2.845, 10.115], [5.146, 7.376, 12.366], [0.892, 5.282, 7.268], [4.426, 1.811, 6.355], [4.299, 2.592, 7.778], [5.72, 2.302, 5.507], [7.883, 2.146, 23.918], [0.854, 3.104, 20.193], [2.63, 1.003, 24.337], [0.887, 8.363, 20.261], [4.382, 2.153, 23.918], [2.131, 7.315, 13.681], [9.594, 0.545, 18.892], [2.627, 6.256, 24.345], [0.88, 3.406, 22.339], [9.63, 8.696, 24.287], [6.161, 9.778, 20.653], [7.758, 9.682, 18.701], [4.44, 3.214, 20.275], [6.135, 1.002, 24.341], [0.778, 4.495, 18.728], [2.624, 7.268, 20.443], [2.7, 2.062, 20.378], [7.862, 3.117, 20.198], [1.059, 9.673, 18.704], [0.878, 5.932, 22.531], [4.378, 7.406, 23.915], [2.637, 0.593, 18.988], [9.631, 10.064, 22.808], [6.329, 5.835, 18.696], [7.862, 8.36, 20.242], [6.174, 4.563, 20.64], [9.652, 5.797, 19.174], [8.105, 7.047, 18.561], [9.628, 6.254, 24.348], [0.879, 2.149, 23.918], [6.131, 10.067, 22.812], [6.075, 2.003, 20.356], [6.13, 6.258, 24.344], [9.73, 9.804, 16.942], [6.11, 10.602, 16.792], [0.822, 1.648, 18.682], [7.882, 0.681, 22.52], [6.129, 3.445, 24.292], [9.631, 3.441, 24.3], [2.629, 10.07, 22.809], [2.627, 8.698, 24.281], [0.879, 8.658, 22.328], [7.881, 7.403, 23.917], [0.879, 0.684, 22.522], [9.63, 4.813, 22.826], [7.889, 3.404, 22.339], [6.126, 8.699, 24.287], [4.135, 7.09, 18.515], [4.381, 8.658, 22.329], [9.607, 2.013, 20.435], [2.502, 5.816, 18.936], [2.619, 4.582, 20.616], [4.469, 4.552, 18.781], [6.131, 0.552, 18.857], [9.613, 7.239, 20.613], [7.885, 8.653, 22.331], [4.379, 5.931, 22.532], [2.598, 9.82, 20.679], [4.383, 0.684, 22.525], [6.13, 4.819, 22.823], [2.632, 3.444, 24.292], [7.908, 1.691, 18.635], [9.633, 4.513, 20.728], [7.957, 4.552, 18.752], [0.878, 7.405, 23.914], [6.11, 7.254, 20.19], [4.365, 8.422, 20.195], [9.629, 0.998, 24.338], [9.625, 9.796, 20.544], [7.882, 5.93, 22.531], [2.627, 4.817, 22.821], [4.382, 3.406, 22.336], [3.259, 5.435, 16.825], [0.78, 6.983, 18.713], [4.96, 6.17, 14.957], [4.351, 8.753, 15.316], [0.407, 5.898, 12.282], [7.609, 6.38, 15.19], [7.483, 8.942, 16.756], [4.375, 0.402, 15.58], [2.325, 7.84, 16.723], [2.331, 3.096, 16.892], [9.657, 10.553, 14.636], [1.258, 9.334, 16.651], [4.128, 3.557, 16.976], [3.81, 0.169, 13.512], [9.965, 1.787, 15.716], [4.683, 2.484, 15.624], [4.355, 9.898, 18.829], [0.116, 8.498, 12.347], [3.742, 8.449, 13.287], [4.397, 2.022, 18.364], [4.217, 7.185, 16.45], [1.006, 2.805, 15.466], [6.016, 4.732, 16.736], [2.585, 0.212, 16.845]]}, "run_times": ["melt and quench of 2 cells with the learned potential PET-MAD, 64 runs (168 atoms): 4,223 to 6,777 s each on 4 vCPUs (AMD EPYC).", "r²SCAN relaxation, 127 runs (168 atoms): 143 to 1,041 s each on 16 vCPUs (AMD EPYC, Intel Xeon).", "HSE06 single point, 4 runs (168 atoms): 606 to 761 s each on 16 vCPUs (AMD EPYC, Intel Xeon)."]}